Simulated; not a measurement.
{"formula": "NaVMoO6", "space_group": "Cm", "property": "effective masses", "method": {"name": "r²SCAN without spin–orbit coupling or phonons, as the bare bands' conductivity masses, averaged over each edge's carriers at 300 K", "program": "The DFT code and BoltzTraP2 26.3.1"}, "notes": ["A carrier's mass is the harmonic mean over directions.", "The distance to the next band is the least at one k-point, among the states within 0.1 eV of the edge.", "Values are capped at 50 mₑ. A heavier mass is only rough, and the interpolation's noise can make it far too light.", "Coordinates of k are in the reciprocal axes of the conventional cell.", "The remaining notes are on the crystal's structure and ground state.", "In a chromate or an alkali metal's vanadate, the gap in r²SCAN can be too wide, as four were by 15 to 23% in our tests."], "caution": "Some of these results are doubtful; see the notes after them.", "structure": {"cell": {"a": 9.442, "b": 3.645, "c": 7.236, "beta": 111.58}, "sites": [["Na", "2a", 0, 0, 0], ["V", "2a", 0.1964, 0, 0.6661], ["Mo", "2a", 0.8253, 0, 0.3858], ["O", "2a", 0.0303, 0, 0.6964], ["O", "2a", 0.3187, 0, 0.4658], ["O", "2a", 0.3257, 0, 0.8871], ["O", "2a", 0.6753, 0, 0.1629], ["O", "2a", 0.707, 0, 0.5875], ["O", "2a", 0.9815, 0, 0.3162]], "relaxed_in": "r²SCAN", "starting_structure": "a calculated one from the Materials Project"}, "values": {"electron_mass_mₑ": 6.0, "electron_masses_by_direction_mₑ": {"along b": 2.3, "at 10° from the normal to the bc plane": 17, "at 10° from c": "over 50"}, "electron_density_of_states_mass_mₑ": 22, "effective_density_of_conduction_states_at_300_K_per_cm3": 2.5e+21, "conduction_bottom_at": "near k = (0.46, 0.42, −0.37)", "distance_to_the_next_conduction_band_eV": 0.23, "hole_mass_mₑ": 6.6, "hole_masses_by_direction_mₑ": {"at 2° from a": 4.7, "along b": 7.7, "at 2° from the normal to the ab plane": 8.9}, "hole_density_of_states_mass_mₑ": 10, "effective_density_of_valence_states_at_300_K_per_cm3": 8e+20, "valence_top_at": "zone-boundary point k = (0.5, 0.5, −0.5)", "distance_to_the_next_valence_band_eV": 0.09}, "ground_state": {"method": "r²SCAN", "program": "dft", "energy_above_hull_meV_per_atom": 9, "magnetic_order": "none"}, "notes_on_the_results": {"notes": ["Electrons, whose edge lies at a point near k = (0.46, 0.42, −0.37): 2.32 mₑ along b, 17.4 at 10° from the normal to the bc plane and 120 at 10° from c, with a harmonic mean of 6.04. Their density-of-states mass, with all bands and valleys, is 21.6 mₑ. At the edge's own wavevector, the next band lies 0.34 eV higher. Among the states within 0.1 eV of the edge, that vertical distance falls to about 0.23 eV.", "HSE06 puts the conduction bottom at zone-boundary point k = (1, 0, −0.5), so the electrons' masses may differ from these.", "The remaining notes are on the crystal's structure and ground state.", "The crystal lies 9 meV per atom above another structure of this formula, one from our own calculations in space group P-1."], "on_the_method": {"known_error": "We have no test on bands as narrow as its electrons' and holes', whose masses depend strongly on the functional, and whose real carriers often hop as small polarons."}}, "run_times": {"this_property": ["r²SCAN single point with band energies, 2 runs (9 atoms, 100 k-points): 15 s (bands at 1 k-point) and 28 s (bands at 134 k-points) on 4 vCPUs (Intel Xeon).", "r²SCAN single point with band energies, 4 runs (9 atoms, 100 k-points): from 8 s (bands at 292 k-points) to 12 s (bands at 320 k-points) on 16 vCPUs (AMD EPYC), summing to 41 s.", "BoltzTraP2, band interpolation and Boltzmann transport (9 atoms, 4 bands, 664 irreducible k-points): 11 s on 4 vCPUs (AMD EPYC).", "Together these used 15 vCPU-minutes."]}}